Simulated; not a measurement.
{"formula": "Mg3BN3", "space_group": "P6_3/mmc", "property": "self-trapping of a carrier as a small polaron", "of": {"carrier": "electron"}, "method": {"name": "r²SCAN supercell at one k-point, searched from several distortions in PBEsol, with the carrier's self-interaction avoided by taking its energy from an orbital of the distorted, neutral cell and its forces from a run with a twentieth of it, and corrected for the cell's size", "program": "VASP 6.6.1, with our DFT code for the permittivities, and pydefect 0.10.1 for the correction", "known_error": "In 34 cases in oxides and halides, of which only three were free holes, it agreed with measurement on whether a carrier traps itself."}, "notes": ["The remaining notes are on the crystal's structure and ground state.", "The gap in r²SCAN is typically 20 to 30% too narrow, by our tests."], "caution": "The crystal's structure or ground state is in some doubt; see the notes after the results.", "structure": {"cell": {"a": 3.535, "c": 16.006}, "sites": [["Mg", "2b", 0, 0, 0.25], ["Mg", "4f", "1/3", "2/3", 0.1227], ["B", "2a", 0, 0, 0], ["N", "2c", "1/3", "2/3", 0.25], ["N", "4e", 0, 0, 0.0837]], "relaxed_in": "r²SCAN", "starting_structure": "a measured one from the Crystallography Open Database"}, "values": {"trapping_energy_eV": null}, "ground_state": {"method": "r²SCAN", "program": "our DFT code", "energy_above_hull_meV_per_atom": 16, "magnetic_order": "none"}, "notes_on_the_results": {"notes": ["The supercell has 126 atoms, and its images lie 10.6 Å apart. In that cell, at one mean-value k-point, away from Γ, VASP relaxed three starting distortions with PBEsol, in which none gave a state that counts as trapped, and then the likeliest of them with r²SCAN. In r²SCAN, at that k-point, the undistorted cell's lowest empty orbital is 82% on N and 18% on Mg, counting only what lies within spheres about the atoms, which would miss much of it if it is s-like. The electron's level is the energy of the lowest empty orbital of the distorted, neutral cell.", "Self-trapping energy: not settled, since the electron keeps mostly to one part of the cell, but no two atoms hold a fifth of its orbital, which is the least that counts as localised here.", "No starting structure that finished left the electron localised.", "The remaining notes are on the crystal's structure and ground state.", "Only estimates put some other structures of this formula higher, so one may still be lower. They rest partly on a stored DFT result in our DFT code's r²SCAN+rVV10, shifted by a fit to the scale of our DFT code's r²SCAN, and partly on a structure that a learned potential relaxed, and DFT didn't."]}, "run_times": {"this_property": ["Our DFT code, r²SCAN single point (14 atoms, 98 k-points): 6 s on 4 vCPUs (AMD EPYC).", "Our DFT code, r²SCAN DFPT Γ-point phonons, permittivity and Born charges with their ground state (14 atoms, 128 k-points, further k-points of its own for the field's response): 18 s on 16 vCPUs (AMD EPYC)."]}}